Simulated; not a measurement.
{"formula": "Ga2O3", "space_group": "R3m", "property": "spin–orbit splittings at the band edges", "method": {"name": "r²SCAN with spin–orbit coupling", "program": "dft", "known_error": "In our tests on 11 semiconductors with no atom heavier than tellurium, r²SCAN's split-off energies were typically 5% under the measured ones (in Carrier and Wei, arXiv:cond-mat/0403409), while its gaps are usually too narrow, and its spin splittings have had only one test against measurement (Sakano et al., arXiv:1205.3005)."}, "notes": ["The bands, and so the gap, were made self-consistent with spin–orbit coupling, with no atom moved.", "The remaining notes are on the crystal's structure and ground state.", "The gap in r²SCAN is typically 20 to 30% too narrow, by our tests."], "caution": "The crystal's structure or ground state is in some doubt; see the notes after the results.", "structure": {"cell": {"a": 3.141, "c": 17.895}, "sites": [["Ga", "3a", 0, 0, 0], ["Ga", "3a", 0, 0, 0.5002], ["O", "3a", 0, 0, 0.1117], ["O", "3a", 0, 0, 0.6648], ["O", "3a", 0, 0, 0.8861]], "relaxed_in": "r²SCAN", "starting_structure": "a calculated one from the Alexandria database"}, "values": {"r²SCAN_gap_without_the_coupling_eV": 2.7, "r²SCAN_gap_with_the_coupling_eV": 2.7, "valence_top_at": "Γ", "conduction_bottom_at": "Γ", "valence_spin_splitting_meV": 0, "valence_spin_splitting_coefficient_α_eV_Å": "under 0.05", "conduction_spin_splitting_meV": 0, "conduction_spin_splitting_coefficient_α_eV_Å": "under 0.05"}, "measured": ["Measured on Ga2O3 (beta, monoclinic, C2/m): band gap 4.85 eV.", "Measured on Ga2O3 (β, C2/m): band gap 4.7 eV (approximate).", "Measured on Ga2O3 (C2/m): band gap 4.9 eV (direct)."], "ground_state": {"method": "r²SCAN", "program": "dft", "energy_above_hull_meV_per_atom": 87, "magnetic_order": "none"}, "notes_on_the_results": {"notes": ["Without the coupling, neither edge is a threefold level that lies clear of the other bands, so no split-off energy is given.", "Spins at the valence edge: the band's two branches lie within 1 meV of each other. Near Γ they have no splitting that is linear in k, or one with a coefficient under 0.05 eV Å.", "Spins at the conduction edge: the band's two branches lie within 1 meV of each other. Near Γ they have no splitting that is linear in k, or one with a coefficient under 0.05 eV Å.", "The remaining notes are on the crystal's structure and ground state.", "The crystal lies 87 meV per atom above another structure of this formula, a measured one (COD 2004987) in space group C2/m."]}, "run_times": {"this_property": ["r²SCAN+SOC single point with band energies (5 atoms, 256 k-points, with a search for the band edges over many further k-points): 14 s on 4 vCPUs (AMD EPYC)."]}}